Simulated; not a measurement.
{"formula": "Sc6OsTe2", "space_group": "P-62m", "property": "plasma frequency and Fermi velocity", "method": {"name": "r²SCAN", "program": "The DFT code and BoltzTraP2 26.3.1", "known_error": "In our tests on 28 metals, its plasma frequencies missed the measured ones by 13% in the median and were mostly too high, most of all in the magnets Fe and FeSn, at 1.7 and 2.6 times the measured."}, "notes": ["BoltzTraP2 interpolated the bands from 561 irreducible k-points. The sums over the Fermi surface are at 300 K, without spin–orbit coupling. The plasma frequency is Drude's, unscreened. All electrons are taken to have one mean free path λ, which isn't calculated. Correlations that make electrons heavier are left out."], "values": {"plasma_frequency_eV": 1.75, "rms_fermi_velocity_1e5_m_per_s": 1.81, "resistivity_times_mean_free_path_1e-16_ohm_m2": 32.3, "lowest_plasma_frequency_eV": 1.57, "highest_plasma_frequency_eV": 2.08, "resistivity_times_mean_free_path_along_best_axis_1e-16_ohm_m2": 23.9, "resistivity_times_mean_free_path_along_worst_axis_1e-16_ohm_m2": 39.2}, "structure": {"cell": {"a": 7.713, "c": 3.881}, "sites": [["Sc", "3f", 0.3832, 0, 0], ["Sc", "3g", 0.7619, 0, 0.5], ["Os", "1a", 0, 0, 0], ["Te", "2d", "1/3", "2/3", 0.5]], "relaxed_in": "r²SCAN", "starting_structure": "a measured one from the Crystallography Open Database"}, "ground_state": {"method": "r²SCAN", "program": "dft", "energy_above_hull_meV_per_atom": 0, "magnetic_order": "none"}, "notes_on_the_results": {"notes": ["The plasma frequency is 1.57 eV in the ab plane and 2.08 along c, with a root mean square of 1.75.", "The resistivity times λ is 39.2 × 10⁻¹⁶ Ω m² in the ab plane and 23.9 along c, with a harmonic mean of 32.3."]}, "run_times": {"this_property": ["r²SCAN single point with band energies, 2 runs (9 atoms, 250 k-points): 24 s (bands at 49 k-points) and 36 s (bands at 108 k-points) on 4 vCPUs (AMD EPYC).", "r²SCAN single point with band energies, 5 runs (9 atoms, 250 k-points): from 16 s (bands at 247 k-points) to 25 s (bands at 561 k-points) on 16 vCPUs (AMD EPYC), summing to 1.7 min.", "BoltzTraP2, band interpolation and Boltzmann transport, 4 runs (9 atoms, 7 bands): from 4 s (49 irreducible k-points) to 6 s (561 irreducible k-points) on 4 vCPUs (AMD EPYC), summing to 19 s.", "Together these used 32 vCPU-minutes."]}}